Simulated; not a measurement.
{"formula": "C9H14N2O7", "space_group": "P2_1", "property": "Bader charges", "method": {"name": "r²SCAN+rVV10, with Bader's analysis of the density", "program": "our DFT code", "known_error": "In our tests on over 100 crystals, our DFT code's and VASP's mean charges of an element differed by 0.01 e in the median, and by about 0.3 e at most, in perchlorates, where our DFT code's match a calculation with all the electrons."}, "notes": ["Sites are numbered by element in the order of the structure's list, and are given only where an element's atoms differ by 0.05 e or more.", "A Bader charge is not an oxidation state: in a salt it's usually smaller, and in an alloy it also counts how the atoms share the space.", "Our own script averages the atoms' charges, and gives any maximum of the density on a bond between two like atoms of a non-metal or metalloid to those atoms.", "The remaining notes are on the crystal's structure and ground state.", "In a crystal of molecules, the gap in r²SCAN+rVV10 was typically 35 to 45% narrower than by G₀W₀ in our tests."], "structure": {"cell": {"a": 5.964, "b": 7.098, "c": 12.64, "beta": 91.79}, "sites": [["C", "2a", 0.013, 0, 0.0086], ["C", "2a", 0.1422, 0.4905, 0.1883], ["C", "2a", 0.1455, 0.497, 0.071], ["C", "2a", 0.1938, 0.9023, 0.3575], ["C", "2a", 0.2047, 0.6972, 0.3258], ["C", "2a", 0.2769, 0.5355, 0.8653], ["C", "2a", 0.3694, 0.5136, 0.04], ["C", "2a", 0.394, 0.4718, 0.2184], ["C", "2a", 0.4406, 0.6227, 0.3019], ["H", "2a", 0.0641, 0.0154, 0.1712], ["H", "2a", 0.0243, 0.9347, 0.3817], ["H", "2a", 0.0435, 0.377, 0.2223], ["H", "2a", 0.1382, 0.6127, 0.3908], ["H", "2a", 0.1288, 0.2901, 0.4573], ["H", "2a", 0.1922, 0.9898, -0.0009], ["H", "2a", 0.1744, 0.6789, 0.6617], ["H", "2a", 0.2365, 0.8711, 0.6123], ["H", "2a", 0.3078, 0.9244, 0.4259], ["H", "2a", 0.3628, 0.3955, 0.4632], ["H", "2a", 0.3791, 0.151, 0.5634], ["H", "2a", 0.4063, 0.0248, 0.2588], ["H", "2a", 0.4431, 0.3319, 0.2456], ["H", "2a", 0.4553, 0.2334, 0.7317], ["O", "2a", 0.0744, 0.6686, 0.2306], ["O", "2a", 0.125, 0.7704, 0.6085], ["O", "2a", 0.2449, 0.0278, 0.2741], ["O", "2a", 0.2643, 0.3122, 0.5022], ["O", "2a", 0.3216, 0.5512, 0.7697], ["O", "2a", 0.45, 0.0454, 0.6068], ["O", "2a", 0.4831, 0.0077, 0.8784], ["N", "2a", 0.0546, 0.5198, 0.8914], ["N", "2a", 0.4393, 0.5328, 0.9432]], "relaxed_in": "r²SCAN+rVV10", "starting_structure": "a measured one from the Crystallography Open Database"}, "values": {"mean_charges_e": {"C": 0.68, "H": 0.35, "O": -1.2, "N": -1.32}, "charges_of_unlike_sites_e": {"C1": 0.49, "C2": 0.51, "C3": 0.05, "C4": 0.52, "C5": 0.49, "C6": 1.91, "C7": 1.24, "C8": 0.39, "C9": 0.52, "H1": 0.56, "H2": 0.08, "H3": 0.08, "H4": 0.04, "H5": 0.65, "H6": 0.17, "H7": 0.63, "H8": 0.62, "H9": 0.03, "H10": 0.63, "H11": 0.66, "H12": 0.64, "H13": 0.11, "H14": 0.08, "O1": -1.08, "O2": -1.26, "O3": -1.2, "O4": -1.27, "O5": -1.27, "O6": -1.23, "O7": -1.12}, "mean_basin_volumes_Å3": {"C": 7.3, "H": 3.8, "O": 16.6, "N": 15.6}}, "ground_state": {"method": "r²SCAN+rVV10", "program": "our DFT code", "energy_above_hull_meV_per_atom": 199, "magnetic_order": "none"}, "run_times": {"this_property": ["Our DFT code, r²SCAN+rVV10 single point with Bader charges (64 atoms, 80 k-points): 30 s on 16 vCPUs (AMD EPYC)."]}}